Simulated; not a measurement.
{"material": "amorphous Ge₄₃Si₁₉Te₃₈", "nominal_atomic_percent": {"Ge": 43.0, "Si": 19.0, "Te": 38.0}, "how_its_cells_were_made": "A learned potential (a NEP) cooled 6 melts of about 100 atoms (starting temperature 1200 K) at 0.7 K/ps, under 0.3 GPa, and another, PET-MAD, annealed them. VASP, in r²SCAN+rVV10 without spin, then relaxed each glass's atoms and volume at 0 K. The melts were cooled under a load, which was chosen to bring six trial glasses near their measured densities. So fast a quench leaves more disorder than a real glass has, and the composition may really crystallise or unmix.", "cell": "Number 3 of 6. One cell's values scatter about the glass's.", "atoms_in_the_cell": {"Ge": 43, "Si": 19, "Te": 38}, "structure": {"method": "A learned potential's quench, last relaxed in r²SCAN+rVV10 by our DFT code.", "cubic_cell_side_angstrom": 14.265, "positions_angstrom": {"Ge": [[12.71, 10.96, 11.0], [3.9, 9.77, 0.1], [8.7, 7.42, 10.98], [11.61, 12.64, 3.46], [0.68, 0.56, 2.77], [5.6, 4.33, 12.63], [11.38, 4.72, 1.14], [9.83, 12.94, 12.49], [3.11, 9.81, 7.65], [12.62, 7.66, 12.98], [12.46, 12.99, 9.64], [11.77, 9.13, 9.63], [3.62, 1.59, 0.3], [7.36, 13.05, 12.38], [10.83, 0.18, 10.78], [10.48, 10.45, 7.98], [8.08, 5.87, 7.35], [1.55, 9.55, 13.38], [1.84, 10.39, 5.53], [3.91, 1.97, 6.37], [4.46, 12.1, 13.81], [1.59, 9.38, 9.7], [7.26, 0.92, 11.16], [6.5, 4.45, 6.07], [4.17, 7.46, 13.34], [0.27, 1.8, 8.48], [13.15, 4.0, 11.22], [8.78, 9.01, 2.21], [7.1, 2.47, 13.06], [0.09, 0.16, 10.28], [9.08, 1.33, 9.41], [7.45, 8.24, 7.52], [1.45, 1.63, 6.32], [1.9, 13.26, 11.5], [9.4, 3.61, 10.37], [7.86, 5.39, 9.76], [11.13, 7.17, 10.95], [11.39, 5.01, 9.85], [7.17, 13.3, 5.68], [0.88, 11.0, 11.48], [2.71, 1.88, 2.6], [0.33, 5.46, 7.16], [5.6, 0.53, 7.57]], "Si": [[4.44, 1.24, 4.12], [6.32, 2.04, 2.95], [7.63, 9.19, 9.74], [8.27, 7.55, 13.34], [12.81, 3.73, 4.03], [12.19, 4.77, 7.63], [6.02, 1.37, 0.67], [13.81, 10.75, 6.43], [9.54, 11.32, 2.83], [12.12, 12.11, 7.41], [9.21, 9.31, 6.3], [0.45, 3.62, 5.41], [10.29, 5.48, 6.34], [3.95, 13.06, 10.27], [2.63, 13.72, 13.77], [5.43, 11.83, 11.6], [8.31, 13.05, 1.79], [1.84, 8.35, 2.46], [6.45, 13.32, 0.36]], "Te": [[1.4, 7.49, 11.54], [9.97, 0.12, 0.39], [13.04, 5.98, 2.83], [7.64, 9.85, 14.17], [1.08, 4.05, 9.58], [14.1, 9.23, 1.08], [4.78, 1.24, 10.15], [10.3, 3.67, 4.55], [2.65, 6.44, 1.04], [13.77, 8.64, 8.03], [3.58, 10.12, 2.64], [8.35, 0.6, 3.65], [12.77, 10.33, 4.17], [9.41, 3.68, 13.01], [6.42, 6.17, 0.18], [4.02, 4.59, 6.8], [10.79, 7.69, 5.15], [8.53, 11.54, 9.35], [7.78, 10.68, 4.63], [11.21, 10.81, 13.11], [2.08, 4.23, 3.51], [5.01, 8.25, 6.61], [5.3, 5.12, 10.18], [6.68, 4.5, 3.41], [7.57, 2.26, 6.95], [13.58, 5.11, 13.6], [12.1, 2.2, 7.56], [0.7, 13.69, 5.13], [12.92, 1.47, 12.12], [5.32, 9.43, 10.77], [3.11, 3.64, 13.04], [4.84, 13.04, 4.23], [0.62, 13.04, 0.89], [10.44, 7.31, 0.48], [1.36, 7.76, 4.86], [10.75, 13.53, 5.89], [3.49, 12.42, 7.89], [12.72, 1.87, 2.3]]}}, "density": {"method": "The volume that VASP's r²SCAN+rVV10 gave after the learned potential's quench.", "known_error": "It was about 4% under the measured density in 32 chalcogenide glasses and films.", "g_per_cm3": 4.87}, "thermal_conductivity": {"method": "Calculated by the harmonic theory of Allen and Feldman, in r²SCAN+rVV10 without spin, by our plane-wave PAW DFT code. That relaxed the cell's atoms again at its volume, to 0.003 eV/Å, and found its force constants by perturbation theory, at 300 eV and Γ. They were interpolated to 4×4×4 wavevectors, with the long-ranged forces of the Born charges. A mode's diffusivity sums its couplings to the others by the heat flux, and we gave that sum's delta function a Gaussian's standard deviation of 0.44 meV, which is four spacings of the lower half of the modes. The modes have Bose–Einstein statistics, and the structure is frozen at every temperature. Anharmonicity, the long free paths of sound waves, any electrons' heat and a film's interfaces are left out.", "known_error": "It usually reads low, and it failed its check on changes. For about 35 chalcogenide glasses and films at room temperature, it gave a median of about 0.75 of the measured value, and 0.6 to 1.15 for eight in ten. Most bulk selenides read about 0.7, as did Ge₂Sb₂Te₅, the best-measured film, while one laboratory's films and two Te-rich glasses mostly read high. It followed the changes among bulk Ge–Ga–Se glasses, but among like tellurides it did worse than assuming none. Other temperatures are unchecked, and many such glasses soften or crystallise below 600 K.", "at_300_k_w_per_m_k": 0.169, "along_x_y_and_z_at_300_k_w_per_m_k": [0.167, 0.162, 0.178], "by_temperature_w_per_m_k": {"100 K": 0.151, "150 K": 0.161, "200 K": 0.166, "250 K": 0.168, "300 K": 0.169, "400 K": 0.17, "500 K": 0.171, "600 K": 0.171}}, "dielectric_response": {"method": "Perturbation theory in r²SCAN+rVV10 by our DFT code, on one shifted k-point, with the ions' part from the harmonic modes at Γ. One soft mode can dominate that part in a cell.", "known_error": "These weren't checked against measurements, and defect levels in a quenched cell's gap can inflate them. In 99 chalcogenide cells the electronic constant was a median 6% above that of a method in VASP, and the static one 9%. In this cell, the program warned that the k-points may be too few for this response.", "electronic_dielectric_constant": 15.0, "static_dielectric_constant": 19.8, "mean_born_charges_e": {"Ge": 0.97, "Si": 0.91, "Te": -1.56}}, "run_times": ["r²SCAN+rVV10 relaxation, perturbation theory with a field and Allen–Feldman sums in our DFT code (100 atoms): 941 s on 16 vCPUs (AMD EPYC)."]}